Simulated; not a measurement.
{"formula": "BaCuMnSe3", "space_group": "P2_1/m", "property": "relaxed structure and formation energy", "method": {"name": "r²SCAN", "program": "dft", "known_error": "On magnetic metals in our tests, it missed measured formation enthalpies by 0.08 eV per atom and volumes by 2% on average. Its competing phases and elements may have used any of our builds. Put on one zero, their energies agreed within 0.13 meV per atom in nine of ten, but about one magnetic run in fifty ended in another state."}, "notes": ["A learned potential took the relaxation's first steps, and DFT finished it. No distortion of lower symmetry was looked for, except any that an order of spins or orbitals brings, so the crystal may be unstable against one.", "The hull is built from a list of measured and predicted phases of these elements, in the same method. Most of those were relaxed by a learned potential and then loosely by DFT, which in a few left the potential's cell as it was.", "In our tests the cohesive energies of 22 transition metals missed by 0.4 eV per atom on average, and a compound carries its elements' errors in proportion.", "The states at the Fermi level are averaged over about 0.1 eV.", "A label such as Se1 counts that element's sites, in the structure's order.", "Our list of phases has no other structure of this formula, so none was compared.", "Without a U, r²SCAN can turn an insulating sulfide or selenide with moments into a metal, as r²SCAN did GaV₄S₈ in our tests, though most such metals had no gap in HSE06 either.", "r²SCAN can give a metal moments that are too large, or that the real one lacks, and can choose the wrong order."], "values": {"formation_energy_eV_per_atom": -1.142, "energy_above_hull_meV_per_atom": 57, "cohesive_energy_eV_per_atom": 3.93, "band_gap_eV": 0.0, "states_at_fermi_level_per_eV_per_atom": 0.37, "unenhanced_sommerfeld_coefficient_mJ_per_K2_per_mol_of_atoms": 0.88, "density_g_per_cm3": 5.64, "volume_Å3_per_atom": 24.19, "magnetic_order": "ferromagnetic", "kind_of_order_is_decided_in_this_method": true, "net_moment_μB_per_formula_unit": 4.0, "dimensions_of_bonding": 3, "is_polar": false, "nearest_neighbours_Å": {"Cu–Se": 2.44, "Mn–Se": 2.53, "Ba–Se": 3.27}, "neighbours": {"Ba": "7 Se (4 at 3.27, 1 at 3.30 and 2 at 3.36 Å)", "Cu": "4 Se (1 at 2.44, 1 at 2.48 and 2 at 2.49 Å) and 2 Cu at 2.63 Å [CuSe₄ tetrahedron, angles 103 to 116°]", "Mn": "6 Se (1 at 2.53, 1 at 2.57 and 4 at 2.71 Å) [MnSe₆ octahedron, angles 83 to 97°]", "Se1": "1 Cu at 2.44 Å, 2 Mn at 2.71 Å and 3 Ba (2 at 3.27 and 1 at 3.30 Å)", "Se2": "3 Mn (1 at 2.53 and 2 at 2.71 Å) and 2 Ba at 3.27 Å", "Se3": "3 Cu (1 at 2.48 and 2 at 2.49 Å), 1 Mn at 2.57 Å and 2 Ba at 3.36 Å"}, "shortest_distances_of_other_pairs_Å": {"Cu–Mn": 3.32, "Ba–Cu": 3.56, "Mn–Mn": 3.87}, "lowest_mixture_of_other_formulas": [{"formula": "Ba2MnSe3", "space_group": "Pnma", "share_of_atoms": 0.5, "formation_energy_eV_per_atom": -1.937, "structure_is_from": "the Materials Project"}, {"formula": "CuMn2Se4", "space_group": "Fd-3m", "share_of_atoms": 0.292, "formation_energy_eV_per_atom": -0.651, "structure_is_by_analogy": true}, {"formula": "Cu3Se2", "space_group": "P-42_1m", "share_of_atoms": 0.208, "formation_energy_eV_per_atom": -0.191, "structure_is_from": "the Materials Project"}], "energy_above_that_mixture_meV_per_atom": 57}, "structure": {"cell": {"a": 8.338, "b": 4.06, "c": 9.042, "beta": 108.51}, "sites": [["Ba", "2e", 0.2093, 0.25, 0.2499], ["Cu", "2e", 0.0755, 0.25, 0.5872], ["Mn", "2e", 0.6768, 0.25, 0.1477], ["Se", "2e", 0.1135, 0.25, 0.8662], ["Se", "2e", 0.5392, 0.25, 0.8544], ["Se", "2e", 0.7673, 0.25, 0.4477]], "relaxed_in": "r²SCAN", "before_relaxation": {"source": "a calculated one from the Alexandria database", "space_group": "P2_1/m", "cell": {"a": 8.262, "b": 4.075, "c": 9.127, "beta": 108.99}, "sites": [["Ba", "2e", 0.2145, 0.25, 0.2554], ["Cu", "2e", 0.079, 0.25, 0.5912], ["Mn", "2e", 0.6809, 0.25, 0.1519], ["Se", "2e", 0.1145, 0.25, 0.8683], ["Se", "2e", 0.5381, 0.25, 0.8612], ["Se", "2e", 0.7605, 0.25, 0.4459]]}}, "notes_on_the_results": {"notes": ["Through its 7 Se, Ba shares faces with 2 Ba, edges with 2 Ba, 3 Cu and 4 Mn, and corners with 3 Cu and 6 Mn. Through its 4 Se, Cu shares edges with 3 Ba, 2 Cu and 2 Mn, and corners with 3 Ba, 2 Cu (Cu–Se–Cu 109°) and 1 Mn. Through its 6 Se, Mn shares edges with 4 Ba, 2 Cu and 4 Mn, and corners with 6 Ba and 1 Cu.", "The formation energy is relative to bcc Ba, fcc Cu, antiferromagnetic δ-Mn (lower in r²SCAN than its usual form) and trigonal Se."]}, "run_times": {"relaxation_and_ground_state": ["The learned potential PET-OMat, first guess at the structure, which DFT may not use (12 atoms): 10 s on 4 vCPUs (AMD EPYC).", "r²SCAN single point (12 atoms, 36 k-points, spin-polarised): 41 s on 4 vCPUs (Intel Xeon).", "r²SCAN single point, 17 runs (spin-polarised): from 19 s (12 atoms, 120 k-points, light settings) to 2.1 min (12 atoms, 320 k-points) on 16 vCPUs (Intel Xeon), summing to 16 min.", "r²SCAN relaxation, 3 runs (spin-polarised): from 57 s (12 atoms, 144 k-points, 6 steps) to 3.3 min (24 atoms, 160 k-points, 5 steps) on 16 vCPUs (Intel Xeon), summing to 5.3 min.", "r²SCAN single point with band energies, 2 runs (12 atoms, 320 k-points, spin-polarised): 51 s (bands at 10 k-points) and 1.7 min (bands at 227 k-points) on 16 vCPUs (Intel Xeon).", "Together these used 6.5 vCPU-hours."]}}